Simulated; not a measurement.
{"fragment": "SiH2Br2", "formula": "SiH2Br2", "face": "C49-TiSi₂(021)", "about": "Part of a network of reactions for the thermal atomic layer deposition of TiSi2 on itself. The slab was cut from the crystal at rev-vdW-DF2's lattice (a = 3.537, b = 13.585, c = 3.572 Å), and is 8.6 Å thick, with its lowest 56% of atoms held and Si outermost. In rev-vdW-DF2 it had the lowest surface energy, by only 0.1%, of 34 endings of 9 low-index faces that aren't polar, each in its smallest cell, at chemical potentials midway between those of the film's equilibria with its two neighbouring solids. In rev-vdW-DF2's tests of this slab with Cl, CO and an adatom, a finer k-mesh than the energies' moved an energy of adsorption by up to 0.010 eV (0.7%), a wider cell (where the site was the same) by 0.01 eV (0.8%), and more held layers by 0.04 eV (3.3%), where the percentages are of those energies' mean size. By rev-vdW-DF2's static energies this ending would take up more Si even at the film's Si-poor limit, so a lone fragment here binds to a face that would probably be partly covered. The solid TiSi2 of a cycle's reactions is the usual form, against which this one's static energy is -0.015 eV an atom in rev-vdW-DF2. The film is taken to be this form of the crystal, though it may grow in another, or be amorphous.", "method": "Plane-wave PAW DFT. rev-vdW-DF2 made the structures and vibrations, from starts that learned potentials proposed, and r²SCAN+rVV10, optB88-vdW and RPBE are single points on those structures. optB88-vdW is close kin to rev-vdW-DF2, so their agreement shows little, and RPBE has no dispersion, so it binds large fragments too weakly. A star marks what is adsorbed. Each fragment is alone in its cell on a clean face, where a film that grows is crowded and rough. Energies are electronic, with no zero-point energy unless they say so. The slab is Ti30Si60, with its lowest 50 atoms held, in a cell of 1.36 nm² by 27.5 Å, with a dipole correction. Its k-mesh is 2×2 shifted for structures and 3×3 for energies, which are extrapolated from a Gaussian smearing of 0.2 eV. Each energy had a search for lower electronic states. rev-vdW-DF2's also tested for a magnet, and the other methods have spin only where it found one. Free molecules and solids were relaxed in rev-vdW-DF2 too, in cells and meshes of their own, and each method has one cutoff for them and the slab. Atoms count as bonded within 1.22 times the sum of their covalent radii plus 0.1 Å, and hollows of different stacking aren't told apart. Wavenumbers are with the slab held still, so by the reduced mass the stretch of a bond to one of its atoms is too low, by up to about half where that atom is much the lighter.", "search": "The learned potential PET-MAD relaxed 112 starts, which were made by bringing the free molecule down onto the face, so a form that lies behind a barrier isn't among them. It then tried 64 changes to the lowest. Another learned potential relaxed 144 more starts. DFT relaxed 5 of the proposed structures.", "known_errors": ["Against 9 binding energies of H, O and small molecules on Ru, Rh and Ir, derived from measurements, the mean absolute error was 0.33 eV (29% of the mean size) in rev-vdW-DF2, 0.49 (43%) in r²SCAN+rVV10, 0.33 (29%) in optB88-vdW and 0.29 (25%) in RPBE. In rev-vdW-DF2, all of them were too strong. RPBE's error is mostly that of NH₃ and two alkanes, which it binds too weakly or not at all. In rev-vdW-DF2, 7 differences between them of over 0.2 eV (0.61 on average) were 25% off, and 100% had the right sign. So rev-vdW-DF2 missed our pass mark (0.2 eV and 25%, with differences under 50% off and 85% right in sign). Trends between faces are barely tested. No measured case had a halogen, a precursor or a large ligand, or was on Mo or a compound.", "A random 75 early fragments were searched again, about three times as hard and from another seed. In rev-vdW-DF2 that found a state over 0.1 eV lower (3% of a mean formation energy) in 6 of them, by at most 0.8 eV. The larger ones among them had had about 50 to 65 starts on PET-MAD, where later ones have 112."], "adsorption_energy_eV": {"reaction": "SiH2Br2(g) → SiH2Br2*", "rev-vdW-DF2": -0.4, "r²SCAN+rVV10": -0.38, "optB88-vdW": -0.48, "RPBE": 0.16, "range": "0.64 eV, 180% of their mean size (0.10 eV without RPBE)", "signs": "differ, but only by RPBE's"}, "formation_energy_eV": {"reaction": "2 HBr(g) + SiH4(g) → SiH2Br2* + 2 H2(g)", "rev-vdW-DF2": -1.92, "r²SCAN+rVV10": -1.98, "optB88-vdW": -2.05, "RPBE": -1.23, "range": "0.82 eV, 46% of their mean size (0.13 eV without RPBE)", "signs": "agree"}, "desorption": {"about": "Whole, by detailed balance with an ideal gas, assuming that every collision sticks with no barrier, on 15 sites a nm². It may react sooner. The adsorbate's atoms vibrate harmonically on a rigid slab, with imaginary modes and those under 50 cm⁻¹ raised to that, which understates the entropy of what is loosely bound.", "°C": [200, 300, 400], "rev-vdW-DF2_zero_point_change_on_adsorbing_eV": 0.01, "free_energy_of_adsorption_at_10_Pa_eV": {"rev-vdW-DF2": [0.83, 1.07, 1.31], "r²SCAN+rVV10": [0.85, 1.09, 1.33], "optB88-vdW": [0.75, 0.99, 1.23]}, "log10_rate_constant_per_s": {"rev-vdW-DF2": [12.6, 13.2, 13.5], "r²SCAN+rVV10": [12.8, 13.3, 13.6], "optB88-vdW": [11.7, 12.4, 12.9], "range": [1.1, 0.9, 0.7]}, "unbound_at_this_structure_or_too_weakly_bound_for_a_rate_in": ["RPBE"]}, "in_rev-vdW-DF2": {"bonded": "no bond to the slab", "bonds_to_the_slab_Å": "none, and the nearest contact is 3.15 Å", "own_bonds_Å": {"Br1–Si2": 2.23, "Si2–H3": 1.49, "Si2–H4": 1.48, "Si2–Br5": 2.23}, "bader_charge_e": -0.01, "bader_charges_e": {"Br1": -0.66, "Si2": 2.57, "H3": -0.63, "H4": -0.62, "Br5": -0.66}, "work_function_eV": {"clean": 4.95, "with_it": 4.73}, "largest_move_of_a_slab_atom_Å": 0.01, "wavenumbers_cm-1": "6 14 18 30 32 64 112 372 430 518 648 784 895 2169 2204", "poses_and_their_eV_above_it_on_the_structures_mesh": [["no bond to the slab", 0.0], ["no bond to the slab", 0.08]], "structure_Å": "Br1 0.00 0.00 3.34; Si2 -0.56 2.15 3.48; H3 0.05 2.87 2.33; H4 -0.12 2.66 4.81; Br5 -2.77 2.39 3.35"}, "doubts": ["Some of these results are doubtful; see the notes after them."], "notes_on_the_results": {"doubts": ["In DFT 1 of its 5 starts didn't stay whole, and the lowest of those became SiHBr* + Br* + H*, so this minimum may be a high and short-lived one, whose energy is no guide to how strongly the face binds it."]}, "run_times": ["a search for a fragment's poses with the learned potential PET-MAD (95 atoms): 706 s on 16 vCPUs (Intel Xeon).", "relaxations with a learned potential, and not DFT (95 atoms): 15 s on one shared H100.", "rev-vdW-DF2 relaxation of a slab, 6 runs (90 to 95 atoms): 52 to 478 s each on 16 vCPUs (AMD EPYC, Intel Xeon).", "rev-vdW-DF2 single point on a slab, with a search for lower electronic states, 3 runs (90 to 95 atoms): 22 to 345 s each on 16 vCPUs (AMD EPYC).", "r²SCAN+rVV10 single point on a slab, with a search for lower electronic states, 2 runs (90 to 95 atoms): 124 to 149 s each on 16 vCPUs (AMD EPYC).", "optB88-vdW single point on a slab, with a search for lower electronic states, 2 runs (90 to 95 atoms): 68 to 214 s each on 16 vCPUs (Intel Xeon).", "RPBE single point on a slab, with a search for lower electronic states, 2 runs (90 to 95 atoms): 38 to 45 s each on 16 vCPUs (AMD EPYC).", "rev-vdW-DF2 force constants of an adsorbate by finite differences in the DFT code (95 atoms): 1,048 s on 16 vCPUs (Intel Xeon)."]}